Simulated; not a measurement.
{"formula": "Li3TlTiSe4", "space_group": "P-43m", "property": "electric field gradients and quadrupole couplings", "method": {"name": "r²SCAN+rVV10", "program": "dft", "known_error": "In our tests on 74 crystals, 83 quadrupole couplings of various elements lay typically 10% from the measured ones, and within 25% four times in five, though small ones can be far off."}, "notes": ["The gradients are for atoms at rest. Vzz is the tensor's principal value of largest size. A coupling is the size of eQVzz/h, for the isotope's tabulated quadrupole moment Q (Stone, IAEA, INDC(NDS)-0833, 2021).", "Spin–orbit coupling is left out, which can move the gradients at and beside Tl. In our tests it moved some heavy elements' by next to nothing, and Bi's in Bi₂Se₃ by over half.", "The remaining notes are on the crystal's structure and ground state.", "The gap in r²SCAN+rVV10 is typically 20 to 30% too narrow, by our tests."], "structure": {"cell": {"a": 6.317}, "sites": [["Li", "3c", 0, 0.5, 0.5], ["Tl", "1a", 0, 0, 0], ["Ti", "1b", 0.5, 0.5, 0.5], ["Se", "4e", 0.2834, 0.2834, 0.2834]], "relaxed_in": "r²SCAN+rVV10", "starting_structure": "a calculated one, made by putting other elements into a structure from the Materials Project or the Crystallography Open Database and relaxing it with the learned potential PET-OMat"}, "values": {"sites": {"Li": {"Vzz_1e21_V_per_m2": -0.059, "asymmetry": 0.0, "Vzz_axis": "along ⟨100⟩", "isotope": "7Li", "quadrupole_coupling_size_MHz": 0.057, "highest_NQR_line_MHz": 0.029}, "Tl": {"Vzz_1e21_V_per_m2": 0.0}, "Ti": {"Vzz_1e21_V_per_m2": 0.0}, "Se": {"Vzz_1e21_V_per_m2": 1.28, "asymmetry": 0.0}}}, "ground_state": {"method": "r²SCAN+rVV10", "program": "dft", "energy_above_hull_meV_per_atom": 67, "magnetic_order": "none"}, "notes_on_the_results": {"notes": ["Among the atoms of Li, Vzz lies along 3 different directions."]}, "run_times": {"this_property": ["r²SCAN+rVV10 single point with electric field gradients (9 atoms, 256 k-points): 7 s on 4 vCPUs (AMD EPYC)."]}}